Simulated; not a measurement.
{"material": "amorphous SiO₂/largely crystalline HfO₂ with an oxide layer of 50% Ba and 50% W", "family": "dipole layers between amorphous silica and largely crystalline hafnia", "design": {"dopant": "Ba", "codopant": "W", "share": 50}, "added_cations_1e14_per_cm2": {"Ba": 3.63, "W": 3.63}, "method": "Learned potentials made this structure. NEP89 quenched the two films, and PET-MAD relaxed them, and then, with every mass set to 25 u, melted the middle of the stack at 5000 K, held it at 3200 K for 4.5 ps, cooled it to 1400 K in 9 ps and then to 100 K, and relaxed it. r²SCAN at 500 eV (PAW, Γ point, dipole correction) then relaxed it for up to 12 steps, towards 0.12 eV/Å. Atoms tagged 0 stayed where the potentials put them, and those tagged 2 moved as one body. The undoped stacks' and crystalline oxides' values were calculated beforehand in the DFT code, with the same PAW files. A threshold shift is the vacuum step of a blank, which is the same stack with a layer of HfO₂, less this stack's.", "check_against_measurements": "This method missed its check: for six elements, differences between mean shifts were 0.32 V off, where 0.25 was allowed and predicting no change gives 0.44. That supports a large change's direction, and not its size. The other quantities are unchecked. No measured shift was compared for Ba. No measured shift was compared for W.", "limits": "There is no silicon channel, gate metal or fixed charge, and the layer was put at the interface by hand. The potentials have no explicit long-range electrostatics. PET-MAD's energies favour large dipoles more than r²SCAN's do, so it probably exaggerates differences between layers. The slab's free faces can set its gap. The melt's height is fixed by an assumed volume for each oxide, which the added thickness mostly repeats.", "note": "This is one small glass. Its step scatters from glass to glass by 0.6 to 1.2 V, depending on the layer, so only the mean of many is a prediction. A state's shares are as the DFT code divides it among the atoms, and another division would give other shares.", "zero_of_the_shifts": "The blank only adds HfO₂ to HfO₂, which should shift nothing, yet its vacuum step lies 0.26 ± 0.05 V from that of the stack with no layer, for an unknown cause. So the zero of these shifts is unsure by about that much, and those from the blank were mostly more negative than the measured ones.", "threshold_shift_of_all_cells_V": {"mean": -0.804, "standard_error": 0.086, "cells": 128, "mean_from_the_stack_with_no_layer": -0.54}, "r2SCAN": {"vacuum_step_hafnia_less_silica_eV": -0.293, "slab_gap_eV": 3.586, "highest_filled_state_shares": {"O": 0.95, "Si": 0.0, "Hf": 0.05, "W": 0.0, "Ba": 0.0}, "lowest_empty_state_shares": {"O": 0.39, "Si": 0.01, "Hf": 0.05, "W": 0.55, "Ba": 0.01}, "threshold_shift_V": -0.761, "largest_force_left_eV_per_angstrom": 0.105, "dopants": {"Ba": {"effective_coordination_number": 5.66, "oxygen_bond_angstrom": 2.685, "share_of_its_oxygens_on_Si": 0.28, "share_of_its_oxygens_on_Hf": 0.28}, "W": {"effective_coordination_number": 4.42, "oxygen_bond_angstrom": 1.827, "share_of_its_oxygens_on_Si": 0.1, "share_of_its_oxygens_on_Hf": 0.5}}, "Si_O_Si_bridges": 46, "oxygens_on_one_Si": 4, "O_O_bonds": 0}, "structure_from_the_learned_potentials": {"cell_angstrom": [10.5, 10.5, 30.0], "elements": "O Si O O O Si Si Si Si O O Si O O Si O O Si O O O Si O O O O O Si Si Si O O O O O Si O Si O Si O O O Si Si O O O Si Si O O Si O Si O O O O O O Si O O Si O O O O O O Si Hf O O Hf O Hf O Hf O O Hf O Hf O O O O O Hf Hf Hf O O Hf O O O Hf O Hf O Hf O O O O Hf Hf Hf Hf O Hf O O O Hf O O O O O Hf O Hf O O O O Hf O O O O Hf O O O O O Hf O O O O O O O W Ba Ba O O O O O O O O Ba W Ba O O W W O", "tags": "000101101000011110101101111000110100010111000001100111101000011001010111222211211122221111112221221122221111221112222112212122111112211121222211111111111111111111111111", "positions_angstrom": [[9.705, 2.914, 5.201], [5.353, 4.503, 6.612], [2.316, 9.972, 5.726], [6.156, 3.433, 10.499], [0.91, 6.389, 7.541], [9.147, 6.159, 11.857], [3.644, 1.342, 13.458], [0.956, 6.766, 5.942], [1.553, 7.111, 11.577], [6.154, 0.969, 7.807], [7.594, 1.298, 5.639], [10.492, 2.656, 8.351], [0.578, 3.699, 7.256], [7.356, 8.587, 9.877], [4.776, 2.592, 10.903], [1.508, 7.252, 9.956], [1.815, 10.158, 10.306], [9.18, 1.547, 5.977], [5.498, 10.242, 10.038], [6.654, 5.392, 6.232], [1.161, 3.622, 11.591], [1.593, 9.949, 11.905], [1.204, 1.643, 8.729], [10.491, 10.074, 12.242], [8.097, 6.661, 12.918], [4.773, 1.727, 12.286], [9.22, 4.519, 11.944], [7.882, 5.614, 7.238], [3.874, 9.891, 6.262], [2.011, 6.292, 8.727], [0.145, 6.693, 12.248], [6.409, 6.083, 10.004], [5.508, 2.968, 6.095], [2.589, 5.888, 11.878], [10.183, 0.298, 5.628], [0.75, 9.684, 6.191], [4.953, 0.424, 5.559], [7.665, 7.096, 9.507], [9.308, 1.839, 7.576], [2.386, 4.499, 11.028], [9.805, 0.156, 9.815], [3.798, 3.817, 11.285], [0.666, 5.363, 5.119], [6.073, 1.426, 6.241], [3.725, 6.947, 6.424], [9.153, 5.271, 6.393], [5.13, 4.514, 8.233], [2.191, 4.843, 9.448], [10.087, 3.36, 11.244], [10.303, 4.247, 5.934], [4.221, 5.457, 5.967], [9.926, 3.415, 9.642], [0.795, 0.117, 9.14], [7.818, 10.45, 11.556], [6.318, 4.571, 9.34], [3.804, 10.355, 7.826], [9.575, 1.943, 11.779], [2.442, 7.147, 5.488], [4.506, 8.368, 6.187], [0.769, 9.697, 7.824], [0.193, 8.203, 5.725], [6.592, 9.488, 10.977], [5.914, 8.704, 12.172], [7.91, 7.113, 7.888], [4.909, 0.551, 8.776], [2.093, 8.451, 12.261], [7.689, 4.542, 8.459], [4.275, 1.845, 9.564], [3.37, 6.848, 8.021], [2.52, 0.459, 12.713], [8.966, 6.562, 10.292], [9.363, 0.388, 11.366], [1.084, 6.501, 24.442], [1.076, 2.499, 22.874], [1.084, 5.024, 23.059], [4.582, 1.247, 24.455], [9.928, 3.829, 21.179], [2.668, 4.972, 18.54], [2.834, 5.351, 24.875], [0.913, 7.815, 20.643], [2.253, 1.135, 19.921], [8.243, 6.346, 18.636], [6.332, 3.91, 23.349], [6.334, 0.099, 24.881], [1.081, 1.244, 24.454], [8.08, 10.278, 23.06], [4.374, 3.977, 18.975], [6.091, 6.263, 21.05], [1.99, 1.077, 16.852], [6.38, 9.02, 21.169], [2.68, 10.42, 18.442], [1.2, 2.492, 20.817], [8.083, 6.5, 24.445], [4.579, 7.748, 22.867], [1.082, 10.279, 23.053], [9.902, 5.04, 19.308], [2.831, 2.541, 24.829], [8.078, 2.5, 22.869], [2.756, 8.557, 21.214], [0.6, 2.658, 17.201], [6.335, 7.79, 24.822], [8.082, 1.249, 24.453], [4.583, 10.275, 23.066], [2.832, 3.909, 23.353], [9.627, 6.546, 20.741], [5.015, 3.178, 15.928], [7.579, 0.871, 19.762], [9.892, 9.066, 21.226], [6.332, 9.162, 23.35], [9.832, 9.165, 23.339], [6.342, 9.921, 19.078], [4.726, 4.61, 20.798], [2.942, 8.887, 16.962], [4.583, 6.495, 24.45], [2.826, 7.793, 24.82], [9.825, 2.545, 24.831], [8.078, 7.75, 22.86], [9.722, 10.383, 19.543], [7.602, 1.98, 16.708], [9.834, 5.355, 24.873], [4.582, 5.024, 23.06], [10.317, 4.623, 17.29], [9.833, 7.796, 24.81], [4.611, 7.886, 20.643], [4.579, 2.496, 22.87], [2.831, 9.161, 23.345], [9.129, 8.062, 16.557], [4.403, 1.017, 17.485], [9.956, 1.327, 20.9], [2.834, 3.847, 21.258], [7.764, 7.397, 20.648], [9.834, 0.101, 24.871], [6.333, 5.349, 24.873], [1.121, 3.612, 19.121], [1.685, 7.129, 15.037], [8.192, 2.555, 20.72], [2.828, 0.098, 24.874], [6.412, 3.572, 21.194], [8.082, 5.028, 23.058], [1.085, 7.75, 22.856], [6.329, 2.541, 24.824], [9.831, 3.912, 23.354], [1.195, 6.268, 19.265], [3.704, 6.226, 19.953], [6.805, 6.734, 16.263], [6.765, 9.429, 17.154], [6.165, 7.787, 19.022], [0.972, 9.286, 19.145], [10.165, 1.239, 18.172], [8.326, 2.482, 15.204], [6.531, 4.375, 17.541], [5.588, 6.222, 12.855], [8.302, 8.92, 19.172], [2.924, 2.5, 14.333], [4.358, 0.636, 14.755], [4.367, 9.624, 19.398], [2.572, 3.471, 16.928], [10.152, 2.568, 15.387], [8.401, 3.679, 19.142], [7.758, 4.148, 14.932], [6.546, 9.678, 14.515], [7.646, 7.74, 17.446], [9.811, 5.944, 15.11], [4.481, 7.679, 14.769], [7.81, 1.336, 13.975], [3.691, 2.073, 16.152], [3.15, 7.468, 15.923], [3.473, 6.059, 17.009]]}, "structure_after_r2SCAN": {"cell_angstrom": [10.5, 10.5, 30.0], "elements": "O Si O O O Si Si Si Si O O Si O O Si O O Si O O O Si O O O O O Si Si Si O O O O O Si O Si O Si O O O Si Si O O O Si Si O O Si O Si O O O O O O Si O O Si O O O O O O Si Hf O O Hf O Hf O Hf O O Hf O Hf O O O O O Hf Hf Hf O O Hf O O O Hf O Hf O Hf O O O O Hf Hf Hf Hf O Hf O O O Hf O O O O O Hf O Hf O O O O Hf O O O O Hf O O O O O Hf O O O O O O O W Ba Ba O O O O O O O O Ba W Ba O O W W O", "tags": "000101101000011110101101111000110100010111000001100111101000011001010111222211211122221111112221221122221111221112222112212122111112211121222211111111111111111111111111", "positions_angstrom": [[9.705, 2.914, 5.201], [5.353, 4.503, 6.612], [2.316, 9.972, 5.726], [6.195, 3.391, 10.448], [0.91, 6.389, 7.541], [9.222, 6.181, 11.772], [3.529, 1.587, 13.397], [0.956, 6.766, 5.942], [1.621, 7.168, 11.549], [6.154, 0.969, 7.807], [7.594, 1.298, 5.639], [10.492, 2.656, 8.351], [0.578, 3.699, 7.256], [7.415, 8.571, 9.93], [4.786, 2.623, 10.844], [1.564, 7.303, 9.932], [1.828, 10.214, 10.324], [9.18, 1.547, 5.977], [5.526, 10.233, 10.016], [6.654, 5.392, 6.232], [1.222, 3.602, 11.557], [1.599, 10.004, 11.925], [1.204, 1.643, 8.729], [10.486, 10.057, 12.231], [8.174, 6.799, 12.761], [4.707, 1.764, 12.222], [9.292, 4.546, 11.934], [7.882, 5.614, 7.238], [3.874, 9.891, 6.262], [2.011, 6.292, 8.727], [0.2, 6.753, 12.188], [6.435, 6.082, 10.01], [5.508, 2.968, 6.095], [2.617, 5.919, 11.863], [10.183, 0.298, 5.628], [0.75, 9.684, 6.191], [4.953, 0.424, 5.559], [7.691, 7.084, 9.512], [9.308, 1.839, 7.576], [2.417, 4.532, 11.02], [9.809, 0.147, 9.801], [3.853, 3.885, 11.182], [0.666, 5.363, 5.119], [6.073, 1.426, 6.241], [3.725, 6.947, 6.424], [9.153, 5.271, 6.393], [5.13, 4.514, 8.233], [2.16, 4.854, 9.443], [10.14, 3.368, 11.238], [10.303, 4.247, 5.934], [4.221, 5.457, 5.967], [9.936, 3.422, 9.638], [0.803, 0.119, 9.143], [7.826, 10.507, 11.554], [6.325, 4.579, 9.343], [3.804, 10.355, 7.826], [9.646, 1.942, 11.762], [2.442, 7.147, 5.488], [4.506, 8.368, 6.187], [0.769, 9.697, 7.824], [0.193, 8.203, 5.725], [6.618, 9.498, 10.982], [5.945, 8.784, 12.212], [7.91, 7.113, 7.888], [4.909, 0.551, 8.776], [2.147, 8.513, 12.242], [7.689, 4.542, 8.459], [4.264, 1.847, 9.528], [3.37, 6.848, 8.021], [2.43, 0.569, 12.779], [9.036, 6.514, 10.195], [9.38, 0.398, 11.351], [1.223, 7.11, 24.225], [1.215, 3.108, 22.657], [1.223, 5.633, 22.841], [4.721, 1.856, 24.237], [10.046, 4.459, 20.961], [2.765, 5.531, 18.416], [2.972, 5.959, 24.657], [1.045, 8.433, 20.417], [2.334, 1.788, 19.689], [8.299, 6.971, 18.435], [6.47, 4.519, 23.131], [6.473, 0.708, 24.663], [1.219, 1.853, 24.236], [8.219, 10.886, 22.842], [4.52, 4.593, 18.773], [6.225, 6.882, 20.825], [2.031, 1.71, 16.658], [6.495, 9.641, 20.946], [2.779, 11.066, 18.237], [1.298, 3.144, 20.602], [8.221, 7.109, 24.227], [4.718, 8.356, 22.649], [1.221, 10.888, 22.835], [9.963, 5.653, 19.094], [2.97, 3.15, 24.611], [8.216, 3.109, 22.651], [2.879, 9.19, 20.99], [0.589, 3.257, 16.954], [6.473, 8.399, 24.605], [8.22, 1.857, 24.235], [4.722, 10.884, 22.848], [2.971, 4.517, 23.135], [9.741, 7.176, 20.508], [4.952, 3.884, 15.562], [7.681, 1.504, 19.567], [10.036, 9.679, 21.005], [6.471, 9.771, 23.133], [9.97, 9.774, 23.121], [6.45, 10.558, 18.906], [4.875, 5.234, 20.596], [3.023, 9.517, 16.78], [4.722, 7.104, 24.232], [2.965, 8.402, 24.602], [9.963, 3.153, 24.613], [8.217, 8.359, 22.642], [9.835, 10.995, 19.33], [7.6, 2.612, 16.488], [9.972, 5.964, 24.655], [4.72, 5.633, 22.842], [10.216, 5.161, 17.055], [9.971, 8.404, 24.592], [4.72, 8.507, 20.422], [4.718, 3.105, 22.652], [2.97, 9.77, 23.127], [9.276, 8.727, 16.5], [4.455, 1.794, 17.307], [10.08, 1.954, 20.655], [2.935, 4.485, 21.001], [7.886, 8.02, 20.455], [9.972, 0.709, 24.653], [6.471, 5.957, 24.655], [1.15, 4.222, 18.868], [1.67, 7.654, 15.012], [8.303, 3.167, 20.521], [2.966, 0.707, 24.656], [6.537, 4.18, 20.997], [8.22, 5.636, 22.84], [1.223, 8.358, 22.638], [6.468, 3.15, 24.606], [9.969, 4.521, 23.136], [1.293, 6.866, 19.028], [3.802, 6.839, 19.793], [6.992, 7.39, 15.968], [6.872, 10.064, 16.96], [6.245, 8.415, 18.781], [1.093, 9.917, 18.927], [10.169, 1.838, 17.914], [8.289, 3.05, 14.952], [6.612, 4.977, 17.303], [5.763, 6.321, 13.211], [8.39, 9.545, 18.99], [2.878, 2.902, 14.074], [4.272, 1.077, 14.752], [4.472, 10.275, 19.173], [2.568, 4.126, 16.692], [10.115, 3.086, 15.133], [8.441, 4.325, 18.968], [7.685, 4.711, 14.669], [6.409, 10.198, 14.353], [7.734, 8.384, 17.263], [9.791, 6.617, 14.998], [4.462, 8.171, 14.635], [7.698, 1.874, 13.787], [3.687, 2.723, 15.943], [3.167, 8.032, 15.826], [3.583, 6.658, 16.918]]}, "run_times": ["melt and quench of 2 cells with the learned potential PET-MAD, 64 runs (168 atoms): 2,217 to 6,016 s each on 4 vCPUs (AMD EPYC, Intel Xeon).", "r²SCAN relaxation, 128 runs (168 atoms): 144 to 1,282 s each on 16 vCPUs (AMD EPYC, Intel Xeon).", "HSE06 single point, 4 runs (168 atoms): 447 to 1,241 s each on 16 vCPUs (AMD EPYC, Intel Xeon)."]}